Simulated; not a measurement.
{"formula": "CeSbN", "space_group": "P4/nmm", "property": "Mössbauer parameters", "of": {"nucleus": "121Sb"}, "method": {"name": "r²SCAN", "program": "dft", "known_error": "In our tests its isomer shifts missed 16 measured ones by 0.5 mm/s on average, and its quadrupole couplings missed 83 measured ones of various elements, three of them Sb's, by 10% in the median."}, "notes": ["The parameters are for atoms at rest. Velocities are for the γ ray of 37.13 keV. The coupling is eQVzz, for the ground level's tabulated quadrupole moment Q of −543 mb (Stone, IAEA, INDC(NDS)-0833, 2021).", "The isomer shift is against InSb, from the density at the nucleus by a straight line that is fitted to the measured shifts of 16 sites. In our tests that line put InSb itself at +0.47 mm/s, and not at zero. How well it ranks similar crystals hasn't been tested.", "Spin–orbit coupling is left out, which can move the gradients at and beside Ce and Sb. In our tests it moved some heavy elements' by next to nothing, and Bi's in Bi₂Se₃ by over half.", "The remaining notes are on the crystal's structure and ground state.", "r²SCAN leaves the 4f electron of trivalent Ce at the Fermi level, which can make an insulator a metal. A partly filled 4f shell has several states in r²SCAN, and a calculation can end in one that is up to 0.1 eV per atom above the lowest."], "caution": "The crystal's structure or ground state is in some doubt; see the notes after the results.", "structure": {"origin_choice": 2, "cell": {"a": 4.109, "c": 7.788}, "sites": [["Ce", "2c", 0.25, 0.25, 0.1339], ["Sb", "2c", 0.25, 0.25, 0.5602], ["N", "2a", 0.75, 0.25, 0]], "relaxed_in": "r²SCAN", "starting_structure": "a calculated one from the Alexandria database"}, "values": {"sites": {"Sb": {"isomer_shift_mm_per_s": -1.7, "quadrupole_coupling_mm_per_s": 14.19, "Vzz_1e21_V_per_m2": -32.4, "asymmetry": 0, "Vzz_axis": "along c (towards a neighbouring Ce)"}}}, "ground_state": {"method": "r²SCAN", "program": "dft", "energy_above_hull_meV_per_atom": 0, "magnetic_order": "none"}, "notes_on_the_results": {"notes": ["By Löwdin's projections, Sb's valence shell holds 1.71 s and 3.36 p electrons, of which the p orbital along the axis of Vzz holds 1.34 electrons, and the two across it 1.01 each on average. These counts move charge from anions to cations, so they compare only between sites with like neighbours, and to about 0.03 electron. In our tests such counts followed large changes of a gradient, but not always those of about 10%. In a few test crystals an s electron was worth about −19 mm/s of shift, and a p electron +1.", "The remaining notes are on the crystal's structure and ground state.", "Spin–orbit coupling takes the ground state's density of states at the Fermi level from 0.47 to 0.66 per eV per atom. So large a change may come from a sharp peak, and is then unreliable."]}, "run_times": {"this_property": ["r²SCAN single point with electric field gradients (6 atoms, 3,072 k-points): 32 s on 16 vCPUs (Intel Xeon).", "r²SCAN single point with electric field gradients (6 atoms, 1,440 k-points): 97 s on 4 vCPUs (Intel Xeon).", "r²SCAN single point (6 atoms, 648 k-points): 45 s on 4 vCPUs (Intel Xeon).", "Together these used 18 vCPU-minutes."]}}